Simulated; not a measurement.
{"formula": "NiCr3(OH)6Cl2", "space_group": "R-3m", "property": "refractive index and optical absorption", "method": {"name": "r²SCAN+U by independent particles, moved to HSE06's gap, without excitons, local fields, phonons or spin–orbit coupling", "program": "dft", "known_error": "We have no test on magnets, and in our tests on 54 other crystals with direct gaps over 1.2 eV, it missed the refractive index measured below the gap by 3% on average."}, "notes": ["In a magnet one shift for all transitions is crude, and those within an ion's own shell, which colour many such crystals, are missing.", "The onsets share the error of HSE06's gap. In our tests on 44 magnetic insulators of 3d metals, HSE06 missed the measured gap, mostly an edge of absorption, by 0.7 eV on average, and was usually too wide.", "Coordinates of k are in the reciprocal axes of the conventional cell.", "The remaining notes are on the crystal's structure and ground state.", "In our tests on oxides, the gap in r²SCAN with a U missed measured ones by 0.5 eV on average, and was about as often too wide as too narrow.", "r²SCAN+U can choose the wrong magnetic order, or give one to a crystal that really has none."], "caution": "The crystal's structure or ground state is in some doubt; see the notes after the results.", "structure": {"cell": {"a": 7.132, "c": 13.799}, "sites": [["Ni", "3a", 0, 0, 0], ["Cr", "9d", 0.5, 0, 0.5], ["O", "18h", 0.1246, 0.8754, 0.1023], ["H", "18h", 0.1377, 0.8623, 0.5951], ["Cl", "6c", 0, 0, 0.3136]], "relaxed_in": "r²SCAN+U (U = 2.4 eV on Ni and 1 eV on Cr)", "starting_structure": "a calculated one from the Open Quantum Materials Database"}, "values": {"refractive_index_at_long_wavelengths": 1.76, "electronic_permittivity": 3.11, "refractive_index_at_589_nm": 1.8, "refractive_index_at_589_nm_by_polarisation": {"across c": 1.79, "along c": 1.81}, "birefringence_at_long_wavelengths": 0.014, "birefringence_at_589_nm": 0.015, "abbe_number": 33, "onset_of_direct_absorption_at_1_per_μm_eV": 3.8, "onset_above_band_gap_eV": 0.09, "onset_of_direct_absorption_at_10_per_μm_eV": 4.68, "direct_absorption_at_589_nm_per_μm": 0, "efficiency_of_an_ideal_solar_cell_0.5_μm_thick_by_direct_absorption_percent": 0.2}, "ground_state": {"method": "r²SCAN+U", "program": "dft", "energy_above_hull_meV_per_atom": 59, "magnetic_order": "ferrimagnetic"}, "notes_on_the_results": {"notes": ["Every transition is moved up by 1.35 eV, which makes the least direct gap 3.80 eV, as in HSE06. The band gap in HSE06 is 3.71 eV, and without a phonon or the flip of a spin nothing is absorbed between the two.", "The transition across r²SCAN+U's least direct gap, at the zone-boundary point k = (0, 0.5, 1), is weak: its Kane energy 2|p|²/m is 0.09 eV, as a mean over polarisations (0.05 across c and 0.18 along c). That is summed over the 2 transitions within about 0.03 eV of the lowest. The first transition at that point whose mean Kane energy is 1 eV or more lies 2.91 eV higher.", "The polarisations' onsets lie close together: their spread, from where one reaches 1 per μm to where all do, is 0.01 eV.", "Up to 11 eV, the mean ε₂, smoothed by 0.1 eV, has peaks of 0.55 at 4.0 eV, 1.0 at 4.8 eV, 0.77 at 6.9 eV and 4.3 at 9.3 eV.", "The remaining notes are on the crystal's structure and ground state.", "The lowest calculated mixture of competing phases rests on the fitted energy of Ni, with which that metal's compounds are usually off by 0.1 eV for each of its atoms, and seldom by over 0.3. Alloys and other metal-rich compounds of Ni are left out in r²SCAN+U, and one of them might lower the mixture."]}, "run_times": {"this_property": ["HSE06 single point with band energies (18 atoms, 50 k-points, bands at 2 k-points, spin-polarised): 41 s on 16 vCPUs (AMD EPYC).", "r²SCAN+U single point with independent-particle optics (18 atoms, 243 k-points, 131 bands, k·p interpolation between the k-points, spin-polarised): 31 s on 16 vCPUs (AMD EPYC).", "r²SCAN+U single point with independent-particle optics (18 atoms, 243 k-points, 1 k-point for the optics, 45 empty bands, spin-polarised): 21 s on 16 vCPUs (AMD EPYC).", "Together these used 25 vCPU-minutes."]}}